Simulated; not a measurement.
{"material": "amorphous Al₀.₅Ti₀.₅O₁.₀₇N₀.₄₆ on GaN", "family": "amorphous insulators on GaN and silicon carbide", "design": {"channel": "GaN", "host": "Ti", "guest": "Al", "share": 0.5, "nitrogen": 0.3}, "what": "one periodic stack of amorphous Al₀.₅Ti₀.₅O₁.₀₇N₀.₄₆ and GaN(0001), with two interfaces", "formula": "Al25Ga120Ti25H18N145O59", "method": "Quenched from the melt with the learned potential PET-MAD, and partly relaxed in r²SCAN with the channel's inner planes held. The barriers use this stack's line-up, HSE06 edges for the channel, and dielectric-dependent PBE0 edges for the vibrating glass. The channel is two mirrored halves, whose backs are capped with hydrogen and face each other across a gap.", "check_against_measurements": {"summary": "Barriers for holes were compared with 18 photoemission values from three groups, mostly of simple oxides on GaN. A change of insulator within one group's values was 0.63 eV off, against 1.03 eV for predicting no change, but among the metal oxides alone it was hardly better than predicting no change. Barriers for electrons failed the same check (1.6 eV off, no better than no change), and oxynitrides, the interface's own dipole and the other properties are unchecked.", "properties": {"barrier for holes": {"bar": "missed, with an error in a change of 0.63 eV, where 0.5 was allowed and predicting no change gives 1.03", "least_change_taken_as_resolved": "0.65 eV"}}, "failed": {"barrier for electrons": "an error in a change of 1.63 eV, against a bar of 0.50 and 1.60 for predicting no change"}}, "known_limit": "Against 12 measured cases on GaN and SiC, ten of this method's conduction edges were within about 0.8 eV, as often high as low. MgO's was about 3 eV too low, and that of an oxide of Al and Ti 1.5 eV too high. So a change in the barrier for electrons between insulators was no better than predicting none.", "caveats": ["By our own rule, a cell is partly crystallised if its cations' strongest Bragg peak is over half a perfect crystal's. Glassy ones have 0.15 to 0.4 of it, and some lie between.", "The hybrid's gaps of these glasses can miss those of real films by about 2 eV either way. Silica's is 9.9 eV against a measured 8.9 (Afanas'ev and Stesmans, 2000), and MgO's barriers on GaN are 2.3 eV for holes and 0.1 for electrons, against a measured 1.2 and 2.8 (Supardan and colleagues, 2019)."], "why_null": "On GaN, this method put the conduction edge about 3 eV too low for MgO, and 1.5 eV too high for an oxide of Al and Ti, so it gives no barrier for electrons for insulators like those.", "against_photoemission": "This very pair wasn't compared. In the check's Al₀.₆₄Ti₀.₃₆O₁.₆₈ on GaN, the insulator's conduction edge over the channel's valence edge is 1.55 eV above one group's measured value, and the barrier for holes is 0.66 eV above one group's measured value. Nitrogen moves the valence edge, and this design may miss by another amount.", "quench_ps": 13.8, "partly_crystallised": false, "strongest_bragg_peak_of_the_cations": 0.266, "barriers_ev": {"electrons": null, "holes": 0.407}, "r2scan_gap_at_one_k_point_ev": 1.948, "largest_force_left_ev_angstrom": 0.047, "structure_from_learned_potential": {"lattice_angstrom": [[9.567, 5.524, 0.0], [-9.567, 5.524, 0.0], [0.0, 0.0, 45.858]], "sites_fractional": [["Ga", 0.0002, 0.5006, 0.6107], ["Ga", 0.1664, 0.8374, 0.613], ["Ga", 0.9966, 0.0047, 0.6114], ["Ga", 0.1692, 0.3418, 0.6138], ["Ga", 0.3297, 0.6717, 0.611], ["Ga", 0.3345, 0.1664, 0.6117], ["Ga", 0.4966, 0.497, 0.611], ["Ga", 0.664, 0.837, 0.6108], ["Ga", 0.5005, 0.0041, 0.6111], ["Ga", 0.6647, 0.3341, 0.6122], ["Ga", 0.8345, 0.673, 0.6136], ["Ga", 0.8325, 0.1703, 0.6099], ["N", 0.1635, 0.6703, 0.5971], ["N", 0.3314, 0.9998, 0.5971], ["N", 0.1676, 0.1722, 0.5997], ["N", 0.3339, 0.5058, 0.598], ["N", 0.4982, 0.8356, 0.5971], ["N", 0.4994, 0.3332, 0.597], ["N", 0.6653, 0.6677, 0.599], ["N", 0.8308, 0.002, 0.597], ["N", 0.6666, 0.1705, 0.5968], ["N", 0.8324, 0.5042, 0.5994], ["N", 0.9995, 0.8378, 0.5983], ["N", 0.0019, 0.3349, 0.5974], ["Ga", 0.1665, 0.6677, 0.555], ["Ga", 0.3328, 0.9996, 0.5551], ["Ga", 0.1672, 0.1679, 0.556], ["Ga", 0.3331, 0.5006, 0.5554], ["Ga", 0.4996, 0.8336, 0.5549], ["Ga", 0.5, 0.3329, 0.555], ["Ga", 0.6668, 0.6667, 0.5557], ["Ga", 0.8331, 0.0001, 0.5547], ["Ga", 0.6663, 0.1671, 0.5548], ["Ga", 0.833, 0.5007, 0.5559], ["Ga", 0.0002, 0.8336, 0.5556], ["Ga", 0.0009, 0.3336, 0.5551], ["N", 0.0, 0.5, 0.5412], ["N", 0.1667, 0.8333, 0.5412], ["N", 0.0, 0.0, 0.5412], ["N", 0.1667, 0.3333, 0.5412], ["N", 0.3333, 0.6667, 0.5412], ["N", 0.3333, 0.1667, 0.5412], ["N", 0.5, 0.5, 0.5412], ["N", 0.6667, 0.8333, 0.5412], ["N", 0.5, 0.0, 0.5412], ["N", 0.6667, 0.3333, 0.5412], ["N", 0.8333, 0.6667, 0.5412], ["N", 0.8333, 0.1667, 0.5412], ["Ga", 0.0, 0.5, 0.4986], ["Ga", 0.1667, 0.8333, 0.4986], ["Ga", 0.0, 0.0, 0.4986], ["Ga", 0.1667, 0.3333, 0.4986], ["Ga", 0.3333, 0.6667, 0.4986], ["Ga", 0.3333, 0.1667, 0.4986], ["Ga", 0.5, 0.5, 0.4986], ["Ga", 0.6667, 0.8333, 0.4986], ["Ga", 0.5, 0.0, 0.4986], ["Ga", 0.6667, 0.3333, 0.4986], ["Ga", 0.8333, 0.6667, 0.4986], ["Ga", 0.8333, 0.1667, 0.4986], ["N", 0.1667, 0.6667, 0.4846], ["N", 0.3333, 1.0, 0.4846], ["N", 0.1667, 0.1667, 0.4846], ["N", 0.3333, 0.5, 0.4846], ["N", 0.5, 0.8333, 0.4846], ["N", 0.5, 0.3333, 0.4846], ["N", 0.6667, 0.6667, 0.4846], ["N", 0.8333, 1.0, 0.4846], ["N", 0.6667, 0.1667, 0.4846], ["N", 0.8333, 0.5, 0.4846], ["N", 0.0, 0.8333, 0.4846], ["N", 1.0, 0.3333, 0.4846], ["Ga", 0.1667, 0.6667, 0.4419], ["Ga", 0.3333, 1.0, 0.4419], ["Ga", 0.1667, 0.1667, 0.4419], ["Ga", 0.3333, 0.5, 0.4419], ["Ga", 0.5, 0.8333, 0.4419], ["Ga", 0.5, 0.3333, 0.4419], ["Ga", 0.6667, 0.6667, 0.4419], ["Ga", 0.8333, 1.0, 0.4419], ["Ga", 0.6667, 0.1667, 0.4419], ["Ga", 0.8333, 0.5, 0.4419], ["Ga", 0.0, 0.8333, 0.4419], ["Ga", 1.0, 0.3333, 0.4419], ["N", 0.0, 0.5, 0.428], ["N", 0.1667, 0.8333, 0.428], ["N", 0.0, 0.0, 0.428], ["N", 0.1667, 0.3333, 0.428], ["N", 0.3333, 0.6667, 0.428], ["N", 0.3333, 0.1667, 0.428], ["N", 0.5, 0.5, 0.428], ["N", 0.6667, 0.8333, 0.428], ["N", 0.5, 0.0, 0.428], ["N", 0.6667, 0.3333, 0.428], ["N", 0.8333, 0.6667, 0.428], ["N", 0.8333, 0.1667, 0.428], ["Ga", 0.0, 0.5, 0.3853], ["Ga", 0.1667, 0.8333, 0.3853], ["Ga", 0.0, 0.0, 0.3853], ["Ga", 0.1667, 0.3333, 0.3853], ["Ga", 0.3333, 0.6667, 0.3853], ["Ga", 0.3333, 0.1667, 0.3853], ["Ga", 0.5, 0.5, 0.3853], ["Ga", 0.6667, 0.8333, 0.3853], ["Ga", 0.5, 0.0, 0.3853], ["Ga", 0.6667, 0.3333, 0.3853], ["Ga", 0.8333, 0.6667, 0.3853], ["Ga", 0.8333, 0.1667, 0.3853], ["N", 0.1667, 0.6667, 0.3713], ["N", 0.3333, 1.0, 0.3713], ["N", 0.1667, 0.1667, 0.3713], ["N", 0.3333, 0.5, 0.3713], ["N", 0.5, 0.8333, 0.3713], ["N", 0.5, 0.3333, 0.3713], ["N", 0.6667, 0.6667, 0.3713], ["N", 0.8333, 1.0, 0.3713], ["N", 0.6667, 0.1667, 0.3713], ["N", 0.8333, 0.5, 0.3713], ["N", 0.0, 0.8333, 0.3713], ["N", 1.0, 0.3333, 0.3713], ["H", 0.3333, 1.0, 0.3491], ["H", 0.1667, 0.1667, 0.3491], ["H", 0.3333, 0.5, 0.3491], ["H", 0.5, 0.8333, 0.3491], ["H", 0.6667, 0.6667, 0.3491], ["H", 0.6667, 0.1667, 0.3491], ["H", 0.8333, 0.5, 0.3491], ["H", 0.0, 0.8333, 0.3491], ["H", 1.0, 0.3333, 0.3491], ["Ga", 0.006, 0.4974, 0.9984], ["Ga", 0.1711, 0.8354, 0.0017], ["Ga", 0.0055, 0.0026, 0.9991], ["Ga", 0.1705, 0.3277, 0.9986], ["Ga", 0.3412, 0.6695, 0.0031], ["Ga", 0.3367, 0.1654, 0.9982], ["Ga", 0.5039, 0.4994, 0.0001], ["Ga", 0.6711, 0.8308, 0.0011], ["Ga", 0.5027, 0.9973, 0.997], ["Ga", 0.665, 0.3295, 0.0007], ["Ga", 0.836, 0.6672, 0.9999], ["Ga", 0.8316, 0.1636, 0.0011], ["N", 0.1684, 0.6648, 0.0135], ["N", 0.3399, 0.0013, 0.0139], ["N", 0.1714, 0.1654, 0.0141], ["N", 0.3356, 0.4976, 0.014], ["N", 0.5066, 0.8365, 0.0143], ["N", 0.4996, 0.332, 0.0144], ["N", 0.6689, 0.6639, 0.0147], ["N", 0.8375, 0.9994, 0.0144], ["N", 0.6653, 0.163, 0.0145], ["N", 0.8384, 0.4985, 0.012], ["N", 0.0025, 0.8339, 0.0141], ["N", 0.0029, 0.3312, 0.0128], ["Ga", 0.1662, 0.6662, 0.0567], ["Ga", 0.3354, 0.0014, 0.0562], ["Ga", 0.1676, 0.1664, 0.0563], ["Ga", 0.3337, 0.4987, 0.0566], ["Ga", 0.5017, 0.8353, 0.0568], ["Ga", 0.4993, 0.3327, 0.0565], ["Ga", 0.6667, 0.6661, 0.0569], ["Ga", 0.8344, 0.0, 0.0567], ["Ga", 0.6658, 0.1654, 0.0566], ["Ga", 0.8342, 0.4998, 0.0559], ["Ga", 0.0001, 0.834, 0.0566], ["Ga", 0.0007, 0.3331, 0.0561], ["N", 0.0, 0.5, 0.0706], ["N", 0.1667, 0.8333, 0.0706], ["N", 0.0, 0.0, 0.0706], ["N", 0.1667, 0.3333, 0.0706], ["N", 0.3333, 0.6667, 0.0706], ["N", 0.3333, 0.1667, 0.0706], ["N", 0.5, 0.5, 0.0706], ["N", 0.6667, 0.8333, 0.0706], ["N", 0.5, 0.0, 0.0706], ["N", 0.6667, 0.3333, 0.0706], ["N", 0.8333, 0.6667, 0.0706], ["N", 0.8333, 0.1667, 0.0706], ["Ga", 0.0, 0.5, 0.1133], ["Ga", 0.1667, 0.8333, 0.1133], ["Ga", 0.0, 0.0, 0.1133], ["Ga", 0.1667, 0.3333, 0.1133], ["Ga", 0.3333, 0.6667, 0.1133], ["Ga", 0.3333, 0.1667, 0.1133], ["Ga", 0.5, 0.5, 0.1133], ["Ga", 0.6667, 0.8333, 0.1133], ["Ga", 0.5, 0.0, 0.1133], ["Ga", 0.6667, 0.3333, 0.1133], ["Ga", 0.8333, 0.6667, 0.1133], ["Ga", 0.8333, 0.1667, 0.1133], ["N", 0.1667, 0.6667, 0.1272], ["N", 0.3333, 1.0, 0.1272], ["N", 0.1667, 0.1667, 0.1272], ["N", 0.3333, 0.5, 0.1272], ["N", 0.5, 0.8333, 0.1272], ["N", 0.5, 0.3333, 0.1272], ["N", 0.6667, 0.6667, 0.1272], ["N", 0.8333, 1.0, 0.1272], ["N", 0.6667, 0.1667, 0.1272], ["N", 0.8333, 0.5, 0.1272], ["N", 0.0, 0.8333, 0.1272], ["N", 1.0, 0.3333, 0.1272], ["Ga", 0.1667, 0.6667, 0.1699], ["Ga", 0.3333, 1.0, 0.1699], ["Ga", 0.1667, 0.1667, 0.1699], ["Ga", 0.3333, 0.5, 0.1699], ["Ga", 0.5, 0.8333, 0.1699], ["Ga", 0.5, 0.3333, 0.1699], ["Ga", 0.6667, 0.6667, 0.1699], ["Ga", 0.8333, 1.0, 0.1699], ["Ga", 0.6667, 0.1667, 0.1699], ["Ga", 0.8333, 0.5, 0.1699], ["Ga", 0.0, 0.8333, 0.1699], ["Ga", 1.0, 0.3333, 0.1699], ["N", 0.0, 0.5, 0.1839], ["N", 0.1667, 0.8333, 0.1839], ["N", 0.0, 0.0, 0.1839], ["N", 0.1667, 0.3333, 0.1839], ["N", 0.3333, 0.6667, 0.1839], ["N", 0.3333, 0.1667, 0.1839], ["N", 0.5, 0.5, 0.1839], ["N", 0.6667, 0.8333, 0.1839], ["N", 0.5, 0.0, 0.1839], ["N", 0.6667, 0.3333, 0.1839], ["N", 0.8333, 0.6667, 0.1839], ["N", 0.8333, 0.1667, 0.1839], ["Ga", 0.0, 0.5, 0.2265], ["Ga", 0.1667, 0.8333, 0.2265], ["Ga", 0.0, 0.0, 0.2265], ["Ga", 0.1667, 0.3333, 0.2265], ["Ga", 0.3333, 0.6667, 0.2265], ["Ga", 0.3333, 0.1667, 0.2265], ["Ga", 0.5, 0.5, 0.2265], ["Ga", 0.6667, 0.8333, 0.2265], ["Ga", 0.5, 0.0, 0.2265], ["Ga", 0.6667, 0.3333, 0.2265], ["Ga", 0.8333, 0.6667, 0.2265], ["Ga", 0.8333, 0.1667, 0.2265], ["N", 0.1667, 0.6667, 0.2405], ["N", 0.3333, 1.0, 0.2405], ["N", 0.1667, 0.1667, 0.2405], ["N", 0.3333, 0.5, 0.2405], ["N", 0.5, 0.8333, 0.2405], ["N", 0.5, 0.3333, 0.2405], ["N", 0.6667, 0.6667, 0.2405], ["N", 0.8333, 1.0, 0.2405], ["N", 0.6667, 0.1667, 0.2405], ["N", 0.8333, 0.5, 0.2405], ["N", 0.0, 0.8333, 0.2405], ["N", 1.0, 0.3333, 0.2405], ["H", 0.3333, 1.0, 0.2627], ["H", 0.1667, 0.1667, 0.2627], ["H", 0.3333, 0.5, 0.2627], ["H", 0.5, 0.8333, 0.2627], ["H", 0.6667, 0.6667, 0.2627], ["H", 0.6667, 0.1667, 0.2627], ["H", 0.8333, 0.5, 0.2627], ["H", 0.0, 0.8333, 0.2627], ["H", 1.0, 0.3333, 0.2627], ["Ti", 0.4618, 0.7023, 0.7739], ["Al", 0.1771, 0.5465, 0.7314], ["N", 0.2404, 0.399, 0.8567], ["Ti", 0.6734, 0.6911, 0.6772], ["O", 0.1399, 0.0344, 0.8092], ["O", 0.839, 0.0765, 0.7492], ["Al", 0.6804, 0.18, 0.6706], ["Ti", 0.6863, 0.0412, 0.7728], ["O", 0.0197, 0.457, 0.7545], ["O", 0.5387, 0.5066, 0.9596], ["O", 0.5926, 0.0763, 0.8577], ["O", 0.3439, 0.3112, 0.6927], ["N", 0.5877, 0.8701, 0.7549], ["Ti", 0.9989, 0.439, 0.7966], ["Al", 0.2408, 0.5604, 0.876], ["O", 0.0493, 0.4946, 0.9561], ["Al", 0.4966, 0.3181, 0.6719], ["Ti", 0.9887, 0.8489, 0.9386], ["N", 0.632, 0.2956, 0.9605], ["O", 0.0522, 0.4204, 0.8913], ["O", 0.3305, 0.9073, 0.8332], ["Al", 0.6841, 0.6739, 0.9365], ["Ti", 0.7699, 0.8598, 0.7391], ["O", 0.1081, 0.9553, 0.701], ["N", 0.3351, 0.1653, 0.9557], ["O", 0.4225, 0.7935, 0.8021], ["N", 0.8391, 0.3188, 0.8181], ["O", 0.527, 0.5069, 0.8652], ["O", 0.7946, 0.1309, 0.9613], ["O", 0.0954, 0.3037, 0.7973], ["O", 0.9678, 0.9925, 0.6518], ["N", 0.0625, 0.1438, 0.8986], ["O", 0.4813, 0.4615, 0.6507], ["N", 0.5076, 0.004, 0.6524], ["Al", 0.8205, 0.9931, 0.9462], ["O", 0.2766, 0.5935, 0.9133], ["Al", 0.4872, 0.822, 0.671], ["O", 0.3609, 0.1565, 0.6514], ["O", 0.9425, 0.5687, 0.8006], ["N", 0.4292, 0.7316, 0.8549], ["Ti", 0.1242, 0.9557, 0.7404], ["O", 0.4281, 0.5391, 0.7939], ["Al", 0.1552, 0.6743, 0.6677], ["O", 0.0298, 0.5079, 0.6504], ["Ti", 0.1543, 0.1787, 0.7872], ["N", 0.489, 0.9782, 0.9542], ["O", 0.6333, 0.5126, 0.6957], ["Ti", 0.1827, 0.1909, 0.9351], ["Al", 0.9215, 0.4833, 0.7243], ["O", 0.6618, 0.5116, 0.9144], ["O", 0.3223, 0.6843, 0.7489], ["N", 0.1662, 0.1502, 0.7475], ["O", 0.9881, 0.1722, 0.6935], ["N", 0.002, 0.0174, 0.9572], ["Ti", 0.5694, 0.7007, 0.8709], ["O", 0.8969, 0.7798, 0.807], ["O", 0.6315, 0.6648, 0.7515], ["Al", 0.8374, 0.0245, 0.6727], ["Al", 0.7769, 0.4507, 0.8263], ["Al", 0.4974, 0.1898, 0.7364], ["O", 0.6453, 0.4528, 0.8063], ["O", 0.8897, 0.136, 0.8567], ["Al", 0.679, 0.4985, 0.8768], ["N", 0.1872, 0.3345, 0.9569], ["N", 0.8531, 0.8315, 0.9143], ["Ti", 0.9645, 0.4729, 0.919], ["Ti", 0.0285, 0.3788, 0.6815], ["N", 0.1586, 0.8397, 0.6552], ["Al", 0.8873, 0.7711, 0.8446], ["Al", 0.2767, 0.7183, 0.83], ["Ti", 0.4208, 0.9009, 0.7381], ["O", 0.84, 0.6899, 0.9599], ["N", 0.0849, 0.5821, 0.7026], ["Al", 0.5088, 0.9167, 0.8358], ["O", 0.5159, 0.1697, 0.9113], ["Ti", 0.3625, 0.0022, 0.6727], ["O", 0.6496, 0.3132, 0.6525], ["Al", 0.2619, 0.4311, 0.8154], ["Ti", 0.235, 0.0097, 0.8388], ["Ti", 0.6545, 0.171, 0.9392], ["Ti", 0.4397, 0.7762, 0.9286], ["Al", 0.5243, 0.1804, 0.8722], ["O", 0.1681, 0.6663, 0.8626], ["N", 0.3926, 0.8711, 0.7003], ["O", 0.1613, 0.9448, 0.9128], ["O", 0.8287, 0.1721, 0.6502], ["Ti", 0.1492, 0.792, 0.8899], ["N", 0.554, 0.7191, 0.912], ["O", 0.0066, 0.6587, 0.9106], ["N", 0.788, 0.8457, 0.6987], ["N", 0.7594, 0.8235, 0.8589], ["Ti", 0.9394, 0.7172, 0.7753], ["O", 0.5082, 0.1858, 0.6967], ["Al", 0.7771, 0.1558, 0.7224], ["O", 0.1873, 0.383, 0.6535], ["O", 0.8263, 0.5947, 0.854], ["Ti", 0.8611, 0.9699, 0.8878], ["N", 0.9291, 0.8638, 0.7509], ["O", 0.8365, 0.5612, 0.7428], ["O", 0.3293, 0.8529, 0.9078], ["O", 0.8403, 0.7125, 0.6543], ["O", 0.6979, 0.0395, 0.6931], ["O", 0.3518, 0.6622, 0.9628], ["O", 0.1776, 0.858, 0.9616], ["O", 0.481, 0.6528, 0.6848], ["Ti", 0.167, 0.2346, 0.7106], ["Ti", 0.6509, 0.5202, 0.7355], ["Al", 0.0077, 0.8679, 0.6689], ["O", 0.3214, 0.7023, 0.6513], ["Al", 0.3642, 0.3391, 0.8713], ["N", 0.5204, 0.3546, 0.7515], ["O", 0.118, 0.8048, 0.7634], ["O", 0.3243, 0.2994, 0.8036], ["O", 0.344, 0.0213, 0.7431], ["N", 0.3587, 0.1703, 0.8581], ["Al", 0.4946, 0.4113, 0.7888], ["Al", 0.7608, 0.1567, 0.8385], ["Al", 0.3466, 0.4668, 0.6766], ["O", 0.0736, 0.8627, 0.8587], ["O", 0.6565, 0.8478, 0.6518], ["O", 0.1872, 0.5505, 0.8129], ["N", 0.1961, 0.4183, 0.7095], ["O", 0.762, 0.0175, 0.9112], ["N", 0.6178, 0.1225, 0.7473], ["N", 0.8437, 0.3197, 0.702], ["Al", 0.2174, 0.5051, 0.9466], ["O", 0.6611, 0.345, 0.8613], ["O", 0.3602, 0.3174, 0.9101], ["Ti", 0.511, 0.346, 0.9378], ["Ti", 0.0532, 0.2646, 0.8743], ["Ti", 0.3261, 0.9888, 0.9392], ["O", 0.6875, 0.8269, 0.9608], ["O", 0.6685, 0.0118, 0.8137], ["O", 0.8032, 0.3262, 0.9166]]}, "structure_after_r2scan": {"lattice_angstrom": [[9.567, 5.524, 0.0], [-9.567, 5.524, 0.0], [0.0, 0.0, 45.858]], "sites_fractional": [["Ga", 0.9993, 0.4993, 0.6108], ["Ga", 0.1655, 0.8361, 0.613], ["Ga", 0.9955, 0.0029, 0.6117], ["Ga", 0.1682, 0.3407, 0.6138], ["Ga", 0.3286, 0.6706, 0.6112], ["Ga", 0.3336, 0.1652, 0.6119], ["Ga", 0.4951, 0.4953, 0.6109], ["Ga", 0.6626, 0.8349, 0.6109], ["Ga", 0.4997, 0.0028, 0.6113], ["Ga", 0.6636, 0.3326, 0.6126], ["Ga", 0.8332, 0.6711, 0.6136], ["Ga", 0.8325, 0.169, 0.6099], ["N", 0.1628, 0.6689, 0.5972], ["N", 0.3311, 0.999, 0.5973], ["N", 0.1665, 0.1708, 0.5998], ["N", 0.3328, 0.5048, 0.5981], ["N", 0.4973, 0.8344, 0.5973], ["N", 0.4988, 0.3319, 0.5972], ["N", 0.6643, 0.6663, 0.599], ["N", 0.8299, 0.0004, 0.5972], ["N", 0.6664, 0.1696, 0.5971], ["N", 0.8313, 0.5026, 0.5995], ["N", 0.9984, 0.8365, 0.5983], ["N", 0.0012, 0.334, 0.5974], ["Ga", 0.1664, 0.6676, 0.5551], ["Ga", 0.3328, 0.9995, 0.5552], ["Ga", 0.167, 0.1677, 0.5561], ["Ga", 0.333, 0.5007, 0.5554], ["Ga", 0.4995, 0.8335, 0.555], ["Ga", 0.5, 0.3327, 0.5551], ["Ga", 0.6667, 0.6665, 0.5557], ["Ga", 0.833, 0.9999, 0.5549], ["Ga", 0.6662, 0.1671, 0.555], ["Ga", 0.8327, 0.5004, 0.556], ["Ga", 0.0001, 0.8335, 0.5557], ["Ga", 0.0009, 0.3336, 0.5551], ["N", 0.0, 0.5, 0.5412], ["N", 0.1667, 0.8333, 0.5412], ["N", 0.0, 0.0, 0.5412], ["N", 0.1667, 0.3333, 0.5412], ["N", 0.3333, 0.6667, 0.5412], ["N", 0.3333, 0.1667, 0.5412], ["N", 0.5, 0.5, 0.5412], ["N", 0.6667, 0.8333, 0.5412], ["N", 0.5, 0.0, 0.5412], ["N", 0.6667, 0.3333, 0.5412], ["N", 0.8333, 0.6667, 0.5412], ["N", 0.8333, 0.1667, 0.5412], ["Ga", 0.0, 0.5, 0.4986], ["Ga", 0.1667, 0.8333, 0.4986], ["Ga", 0.0, 0.0, 0.4986], ["Ga", 0.1667, 0.3333, 0.4986], ["Ga", 0.3333, 0.6667, 0.4986], ["Ga", 0.3333, 0.1667, 0.4986], ["Ga", 0.5, 0.5, 0.4986], ["Ga", 0.6667, 0.8333, 0.4986], ["Ga", 0.5, 0.0, 0.4986], ["Ga", 0.6667, 0.3333, 0.4986], ["Ga", 0.8333, 0.6667, 0.4986], ["Ga", 0.8333, 0.1667, 0.4986], ["N", 0.1667, 0.6667, 0.4846], ["N", 0.3333, 1.0, 0.4846], ["N", 0.1667, 0.1667, 0.4846], ["N", 0.3333, 0.5, 0.4846], ["N", 0.5, 0.8333, 0.4846], ["N", 0.5, 0.3333, 0.4846], ["N", 0.6667, 0.6667, 0.4846], ["N", 0.8333, 1.0, 0.4846], ["N", 0.6667, 0.1667, 0.4846], ["N", 0.8333, 0.5, 0.4846], ["N", 0.0, 0.8333, 0.4846], ["N", 1.0, 0.3333, 0.4846], ["Ga", 0.1667, 0.6667, 0.4419], ["Ga", 0.3333, 1.0, 0.4419], ["Ga", 0.1667, 0.1667, 0.4419], ["Ga", 0.3333, 0.5, 0.4419], ["Ga", 0.5, 0.8333, 0.4419], ["Ga", 0.5, 0.3333, 0.4419], ["Ga", 0.6667, 0.6667, 0.4419], ["Ga", 0.8333, 1.0, 0.4419], ["Ga", 0.6667, 0.1667, 0.4419], ["Ga", 0.8333, 0.5, 0.4419], ["Ga", 0.0, 0.8333, 0.4419], ["Ga", 1.0, 0.3333, 0.4419], ["N", 0.0, 0.5, 0.428], ["N", 0.1667, 0.8333, 0.428], ["N", 0.0, 0.0, 0.428], ["N", 0.1667, 0.3333, 0.428], ["N", 0.3333, 0.6667, 0.428], ["N", 0.3333, 0.1667, 0.428], ["N", 0.5, 0.5, 0.428], ["N", 0.6667, 0.8333, 0.428], ["N", 0.5, 0.0, 0.428], ["N", 0.6667, 0.3333, 0.428], ["N", 0.8333, 0.6667, 0.428], ["N", 0.8333, 0.1667, 0.428], ["Ga", 0.0, 0.5, 0.3853], ["Ga", 0.1667, 0.8333, 0.3853], ["Ga", 0.0, 0.0, 0.3853], ["Ga", 0.1667, 0.3333, 0.3853], ["Ga", 0.3333, 0.6667, 0.3853], ["Ga", 0.3333, 0.1667, 0.3853], ["Ga", 0.5, 0.5, 0.3853], ["Ga", 0.6667, 0.8333, 0.3853], ["Ga", 0.5, 0.0, 0.3853], ["Ga", 0.6667, 0.3333, 0.3853], ["Ga", 0.8333, 0.6667, 0.3853], ["Ga", 0.8333, 0.1667, 0.3853], ["N", 0.1667, 0.6667, 0.3713], ["N", 0.3333, 1.0, 0.3713], ["N", 0.1667, 0.1667, 0.3713], ["N", 0.3333, 0.5, 0.3713], ["N", 0.5, 0.8333, 0.3713], ["N", 0.5, 0.3333, 0.3713], ["N", 0.6667, 0.6667, 0.3713], ["N", 0.8333, 1.0, 0.3713], ["N", 0.6667, 0.1667, 0.3713], ["N", 0.8333, 0.5, 0.3713], ["N", 0.0, 0.8333, 0.3713], ["N", 1.0, 0.3333, 0.3713], ["H", 0.3333, 1.0, 0.3491], ["H", 0.1667, 0.1667, 0.3491], ["H", 0.3333, 0.5, 0.3491], ["H", 0.5, 0.8333, 0.3491], ["H", 0.6667, 0.6667, 0.3491], ["H", 0.6667, 0.1667, 0.3491], ["H", 0.8333, 0.5, 0.3491], ["H", 0.0, 0.8333, 0.3491], ["H", 1.0, 0.3333, 0.3491], ["Ga", 0.0044, 0.497, 0.9985], ["Ga", 0.1694, 0.8351, 0.0014], ["Ga", 0.0041, 0.0029, 0.9992], ["Ga", 0.169, 0.3276, 0.9988], ["Ga", 0.3398, 0.6689, 0.0028], ["Ga", 0.3346, 0.1646, 0.9983], ["Ga", 0.5027, 0.4992, 0.0004], ["Ga", 0.6697, 0.8303, 0.0012], ["Ga", 0.5, 0.9957, 0.9971], ["Ga", 0.6635, 0.3286, 0.0004], ["Ga", 0.8349, 0.6674, 0.9998], ["Ga", 0.8295, 0.1626, 0.0009], ["N", 0.1674, 0.6648, 0.0134], ["N", 0.338, 0.0007, 0.0139], ["N", 0.1702, 0.1655, 0.0142], ["N", 0.3347, 0.4977, 0.014], ["N", 0.505, 0.8353, 0.0143], ["N", 0.4987, 0.3317, 0.0143], ["N", 0.6682, 0.6637, 0.0148], ["N", 0.836, 0.9993, 0.0145], ["N", 0.6637, 0.1624, 0.0144], ["N", 0.837, 0.4983, 0.0119], ["N", 0.0011, 0.8337, 0.0141], ["N", 0.001, 0.3306, 0.0129], ["Ga", 0.1661, 0.6663, 0.0566], ["Ga", 0.3351, 0.0013, 0.0562], ["Ga", 0.1674, 0.1665, 0.0563], ["Ga", 0.3335, 0.4988, 0.0566], ["Ga", 0.5014, 0.8352, 0.0567], ["Ga", 0.4991, 0.3326, 0.0565], ["Ga", 0.6667, 0.6661, 0.0569], ["Ga", 0.8342, 0.0001, 0.0566], ["Ga", 0.6654, 0.1653, 0.0565], ["Ga", 0.8339, 0.4998, 0.0558], ["Ga", 0.9999, 0.834, 0.0565], ["Ga", 0.0003, 0.3329, 0.056], ["N", 0.0, 0.5, 0.0706], ["N", 0.1667, 0.8333, 0.0706], ["N", 0.0, 0.0, 0.0706], ["N", 0.1667, 0.3333, 0.0706], ["N", 0.3333, 0.6667, 0.0706], ["N", 0.3333, 0.1667, 0.0706], ["N", 0.5, 0.5, 0.0706], ["N", 0.6667, 0.8333, 0.0706], ["N", 0.5, 0.0, 0.0706], ["N", 0.6667, 0.3333, 0.0706], ["N", 0.8333, 0.6667, 0.0706], ["N", 0.8333, 0.1667, 0.0706], ["Ga", 0.0, 0.5, 0.1133], ["Ga", 0.1667, 0.8333, 0.1133], ["Ga", 0.0, 0.0, 0.1133], ["Ga", 0.1667, 0.3333, 0.1133], ["Ga", 0.3333, 0.6667, 0.1133], ["Ga", 0.3333, 0.1667, 0.1133], ["Ga", 0.5, 0.5, 0.1133], ["Ga", 0.6667, 0.8333, 0.1133], ["Ga", 0.5, 0.0, 0.1133], ["Ga", 0.6667, 0.3333, 0.1133], ["Ga", 0.8333, 0.6667, 0.1133], ["Ga", 0.8333, 0.1667, 0.1133], ["N", 0.1667, 0.6667, 0.1272], ["N", 0.3333, 1.0, 0.1272], ["N", 0.1667, 0.1667, 0.1272], ["N", 0.3333, 0.5, 0.1272], ["N", 0.5, 0.8333, 0.1272], ["N", 0.5, 0.3333, 0.1272], ["N", 0.6667, 0.6667, 0.1272], ["N", 0.8333, 1.0, 0.1272], ["N", 0.6667, 0.1667, 0.1272], ["N", 0.8333, 0.5, 0.1272], ["N", 0.0, 0.8333, 0.1272], ["N", 1.0, 0.3333, 0.1272], ["Ga", 0.1667, 0.6667, 0.1699], ["Ga", 0.3333, 1.0, 0.1699], ["Ga", 0.1667, 0.1667, 0.1699], ["Ga", 0.3333, 0.5, 0.1699], ["Ga", 0.5, 0.8333, 0.1699], ["Ga", 0.5, 0.3333, 0.1699], ["Ga", 0.6667, 0.6667, 0.1699], ["Ga", 0.8333, 1.0, 0.1699], ["Ga", 0.6667, 0.1667, 0.1699], ["Ga", 0.8333, 0.5, 0.1699], ["Ga", 0.0, 0.8333, 0.1699], ["Ga", 1.0, 0.3333, 0.1699], ["N", 0.0, 0.5, 0.1839], ["N", 0.1667, 0.8333, 0.1839], ["N", 0.0, 0.0, 0.1839], ["N", 0.1667, 0.3333, 0.1839], ["N", 0.3333, 0.6667, 0.1839], ["N", 0.3333, 0.1667, 0.1839], ["N", 0.5, 0.5, 0.1839], ["N", 0.6667, 0.8333, 0.1839], ["N", 0.5, 0.0, 0.1839], ["N", 0.6667, 0.3333, 0.1839], ["N", 0.8333, 0.6667, 0.1839], ["N", 0.8333, 0.1667, 0.1839], ["Ga", 0.0, 0.5, 0.2265], ["Ga", 0.1667, 0.8333, 0.2265], ["Ga", 0.0, 0.0, 0.2265], ["Ga", 0.1667, 0.3333, 0.2265], ["Ga", 0.3333, 0.6667, 0.2265], ["Ga", 0.3333, 0.1667, 0.2265], ["Ga", 0.5, 0.5, 0.2265], ["Ga", 0.6667, 0.8333, 0.2265], ["Ga", 0.5, 0.0, 0.2265], ["Ga", 0.6667, 0.3333, 0.2265], ["Ga", 0.8333, 0.6667, 0.2265], ["Ga", 0.8333, 0.1667, 0.2265], ["N", 0.1667, 0.6667, 0.2405], ["N", 0.3333, 1.0, 0.2405], ["N", 0.1667, 0.1667, 0.2405], ["N", 0.3333, 0.5, 0.2405], ["N", 0.5, 0.8333, 0.2405], ["N", 0.5, 0.3333, 0.2405], ["N", 0.6667, 0.6667, 0.2405], ["N", 0.8333, 1.0, 0.2405], ["N", 0.6667, 0.1667, 0.2405], ["N", 0.8333, 0.5, 0.2405], ["N", 0.0, 0.8333, 0.2405], ["N", 1.0, 0.3333, 0.2405], ["H", 0.3333, 1.0, 0.2627], ["H", 0.1667, 0.1667, 0.2627], ["H", 0.3333, 0.5, 0.2627], ["H", 0.5, 0.8333, 0.2627], ["H", 0.6667, 0.6667, 0.2627], ["H", 0.6667, 0.1667, 0.2627], ["H", 0.8333, 0.5, 0.2627], ["H", 0.0, 0.8333, 0.2627], ["H", 1.0, 0.3333, 0.2627], ["Ti", 0.4468, 0.6974, 0.775], ["Al", 0.1672, 0.5427, 0.7319], ["N", 0.2318, 0.3951, 0.8569], ["Ti", 0.6691, 0.686, 0.6771], ["O", 0.1269, 0.0304, 0.8092], ["O", 0.829, 0.0723, 0.7495], ["Al", 0.6851, 0.1796, 0.6701], ["Ti", 0.6768, 0.0351, 0.7731], ["O", 0.0091, 0.4521, 0.7544], ["O", 0.5352, 0.5046, 0.96], ["O", 0.5818, 0.0696, 0.8581], ["O", 0.3382, 0.3098, 0.6926], ["N", 0.5779, 0.8618, 0.756], ["Ti", 0.9879, 0.4337, 0.7969], ["Al", 0.233, 0.5564, 0.8759], ["O", 0.0428, 0.4915, 0.956], ["Al", 0.4934, 0.3171, 0.6725], ["Ti", 0.9861, 0.8509, 0.9387], ["N", 0.6273, 0.2928, 0.9603], ["O", 0.0454, 0.4169, 0.8921], ["O", 0.3177, 0.9022, 0.8343], ["Al", 0.6809, 0.6725, 0.9368], ["Ti", 0.7583, 0.8518, 0.7394], ["O", 0.0907, 0.9358, 0.7022], ["N", 0.3306, 0.1646, 0.956], ["O", 0.409, 0.7905, 0.8028], ["N", 0.8298, 0.3139, 0.8188], ["O", 0.5176, 0.5011, 0.866], ["O", 0.7886, 0.1276, 0.9614], ["O", 0.0846, 0.2981, 0.7973], ["O", 0.9637, 0.9861, 0.6521], ["N", 0.0562, 0.1436, 0.8987], ["O", 0.4767, 0.4592, 0.6505], ["N", 0.5092, 0.0033, 0.6527], ["Al", 0.8168, 0.9904, 0.9459], ["O", 0.272, 0.5894, 0.913], ["Al", 0.4852, 0.8187, 0.6712], ["O", 0.3591, 0.1547, 0.6515], ["O", 0.9294, 0.5608, 0.801], ["N", 0.4193, 0.7273, 0.8557], ["Ti", 0.1119, 0.9467, 0.7412], ["O", 0.4183, 0.5356, 0.7943], ["Al", 0.1528, 0.6725, 0.6679], ["O", 0.0271, 0.5062, 0.6505], ["Ti", 0.144, 0.174, 0.7869], ["N", 0.4825, 0.9755, 0.9544], ["O", 0.6248, 0.5024, 0.695], ["Ti", 0.1789, 0.1911, 0.9356], ["Al", 0.9119, 0.4775, 0.7239], ["O", 0.6581, 0.5106, 0.9148], ["O", 0.3103, 0.6822, 0.7494], ["N", 0.1592, 0.145, 0.7472], ["O", 0.9875, 0.1686, 0.6932], ["N", 0.0002, 0.0193, 0.9575], ["Ti", 0.5592, 0.6936, 0.8711], ["O", 0.8851, 0.7718, 0.8076], ["O", 0.6234, 0.6569, 0.7506], ["Al", 0.8365, 0.0206, 0.6732], ["Al", 0.7663, 0.4446, 0.8267], ["Al", 0.4831, 0.1812, 0.737], ["O", 0.6356, 0.4494, 0.8068], ["O", 0.8787, 0.1286, 0.8569], ["Al", 0.6701, 0.4926, 0.8772], ["N", 0.1845, 0.3343, 0.9572], ["N", 0.8484, 0.8349, 0.9153], ["Ti", 0.9551, 0.4689, 0.9191], ["Ti", 0.0246, 0.3756, 0.6812], ["N", 0.1581, 0.8387, 0.6552], ["Al", 0.8774, 0.7646, 0.8451], ["Al", 0.2634, 0.7132, 0.8304], ["Ti", 0.4135, 0.8958, 0.738], ["O", 0.8377, 0.69, 0.9599], ["N", 0.0771, 0.5777, 0.7025], ["Al", 0.4975, 0.9106, 0.8362], ["O", 0.5053, 0.1609, 0.9117], ["Ti", 0.3644, 0.0032, 0.6729], ["O", 0.6465, 0.3091, 0.6529], ["Al", 0.2503, 0.425, 0.8156], ["Ti", 0.2236, 0.0053, 0.8388], ["Ti", 0.6491, 0.1667, 0.9392], ["Ti", 0.4327, 0.7711, 0.9278], ["Al", 0.5132, 0.1734, 0.8727], ["O", 0.1574, 0.6599, 0.863], ["N", 0.3894, 0.8685, 0.7001], ["O", 0.1545, 0.9426, 0.9127], ["O", 0.8303, 0.1701, 0.6503], ["Ti", 0.1417, 0.79, 0.89], ["N", 0.5502, 0.7158, 0.9124], ["O", 0.0009, 0.6558, 0.9109], ["N", 0.78, 0.8382, 0.6989], ["N", 0.7493, 0.8158, 0.8598], ["Ti", 0.9236, 0.7082, 0.7757], ["O", 0.4949, 0.1807, 0.6975], ["Al", 0.7656, 0.15, 0.7228], ["O", 0.1835, 0.3814, 0.6535], ["O", 0.8171, 0.5885, 0.8546], ["Ti", 0.8509, 0.9668, 0.8876], ["N", 0.9166, 0.8589, 0.752], ["O", 0.8249, 0.5529, 0.7423], ["O", 0.3213, 0.8497, 0.9079], ["O", 0.8377, 0.7069, 0.6544], ["O", 0.696, 0.0352, 0.6931], ["O", 0.3464, 0.66, 0.9625], ["O", 0.1737, 0.8594, 0.9616], ["O", 0.477, 0.6487, 0.6852], ["Ti", 0.1629, 0.2339, 0.7109], ["Ti", 0.6392, 0.5116, 0.7351], ["Al", 0.0037, 0.8605, 0.6687], ["O", 0.3191, 0.7, 0.6515], ["Al", 0.3534, 0.3335, 0.8717], ["N", 0.5084, 0.3481, 0.7519], ["O", 0.1029, 0.7971, 0.7646], ["O", 0.3139, 0.2949, 0.8034], ["O", 0.3318, 0.0114, 0.7436], ["N", 0.3467, 0.1635, 0.8587], ["Al", 0.4852, 0.4072, 0.7892], ["Al", 0.7501, 0.1504, 0.8388], ["Al", 0.3425, 0.4648, 0.6764], ["O", 0.0622, 0.8591, 0.859], ["O", 0.6518, 0.8416, 0.6518], ["O", 0.1772, 0.5455, 0.813], ["N", 0.1888, 0.4168, 0.7096], ["O", 0.7544, 0.0163, 0.9113], ["N", 0.6047, 0.1134, 0.7474], ["N", 0.8355, 0.313, 0.7018], ["Al", 0.2112, 0.5034, 0.9464], ["O", 0.6493, 0.3382, 0.8618], ["O", 0.353, 0.3138, 0.9104], ["Ti", 0.5045, 0.3443, 0.9383], ["Ti", 0.0429, 0.2608, 0.8742], ["Ti", 0.324, 0.9884, 0.9386], ["O", 0.6853, 0.8254, 0.9611], ["O", 0.6573, 0.0062, 0.8139], ["O", 0.7948, 0.3207, 0.9159]]}, "definitions": "The barrier for holes is the channel's valence edge less the insulator's, and that for electrons is the insulator's conduction edge less the channel's. By our own rule, the glass's valence edge passes over one filled level for every 20 anions, which in oxides usually puts it 0.2 to 0.7 eV under the highest, and with nitrogen can put it further. Its conduction edge passes over up to as many empty levels that are spread over fewer than ten atoms.", "run_times": ["r²SCAN and HSE06 on the channel's crystal (4 atoms): 11 s on 16 vCPUs (Intel Xeon).", "melt, quench and vibrations of the glass with PET-MAD, 6 runs (116 atoms): 3,328 to 3,561 s each on 4 vCPUs (AMD EPYC).", "r²SCAN relaxation of the glass in the DFT code, 6 runs (116 atoms): 139 to 421 s each on 16 vCPUs (AMD EPYC, Intel Xeon).", "levels of the glass in the DFT code, once with HSE06 and twice with dielectric-dependent PBE0, 6 runs (116 atoms): 267 to 682 s each on 16 vCPUs (AMD EPYC, Intel Xeon).", "melt and quench of the insulator on the channel with PET-MAD, 10 runs (302 atoms): 737 to 1,775 s each on 16 vCPUs (AMD EPYC, Intel Xeon).", "r²SCAN relaxation of the stack in the DFT code, 10 runs (392 atoms): 481 to 1,069 s each on 16 vCPUs (Intel Xeon)."]}